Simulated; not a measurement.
{"formula": "Y2Fe3Al14", "space_group": "P6_3/mmc", "property": "plasma frequency and Fermi velocity", "method": {"name": "r²SCAN", "program": "The DFT code and BoltzTraP2 26.3.1", "known_error": "In our tests on 28 metals, its plasma frequencies missed the measured ones by 13% in the median and were mostly too high, most of all in the magnets Fe and FeSn, at 1.7 and 2.6 times the measured."}, "notes": ["BoltzTraP2 interpolated the bands from 8144 irreducible k-points. The sums over the Fermi surface are at 300 K, without spin–orbit coupling. The plasma frequency is Drude's, unscreened. All electrons are taken to have one mean free path λ, which isn't calculated. Correlations that make electrons heavier are left out.", "These are the figures of the magnetic order that is given, and can change much with that order.", "The remaining notes are on the crystal's structure and ground state.", "r²SCAN puts the magnetic metals Cr, Fe and Co too low in energy beside many of their compounds, so one that has been made can seem unstable, most of all where that element is among its competing phases."], "caution": "The crystal's structure or ground state is in some doubt; see the notes after the results.", "structure": {"cell": {"a": 8.87, "c": 8.727}, "sites": [["Y", "2b", 0, 0, 0.25], ["Y", "2c", "1/3", "2/3", 0.25], ["Fe", "6g", 0.5, 0, 0], ["Al", "4f", "1/3", "2/3", 0.5927], ["Al", "12j", 0.3727, 0.0326, 0.25], ["Al", "12k", 0.1734, 0.3468, 0.0209]], "relaxed_in": "r²SCAN", "starting_structure": "a calculated one from the Alexandria database"}, "values": {"plasma_frequency_eV": 2.11, "rms_fermi_velocity_1e5_m_per_s": 2.62, "resistivity_times_mean_free_path_1e-16_ohm_m2": 32.2, "lowest_plasma_frequency_eV": 2.01, "highest_plasma_frequency_eV": 2.3, "resistivity_times_mean_free_path_along_best_axis_1e-16_ohm_m2": 27.7, "resistivity_times_mean_free_path_along_worst_axis_1e-16_ohm_m2": 35.1, "spin_polarisation_of_current_percent": 0}, "ground_state": {"method": "r²SCAN", "program": "dft", "energy_above_hull_meV_per_atom": 7, "magnetic_order": "ferromagnetic", "kind_of_order_is_decided_in_this_method": false}, "notes_on_the_results": {"notes": ["The plasma frequency is 2.01 eV in the ab plane and 2.30 along c, with a root mean square of 2.11.", "The resistivity times λ is 35.1 × 10⁻¹⁶ Ω m² in the ab plane and 27.7 along c, with a harmonic mean of 32.2.", "The mean plasma frequency is 1.49 eV for the majority spin and 1.50 eV for the minority spin, which add in squares. In these sums the two spins have 0.13 and 0.26 states per eV and atom, with root-mean-square velocities of 3.21 and 2.26 × 10⁵ m/s. With one relaxation time, the current's spin polarisation is 0%.", "The remaining notes are on the crystal's structure and ground state.", "The magnetic order is undecided, since the lowest states are too close to rank with confidence. DFT often gives a metal weak moments that the real one lacks, so this one's may not be real."]}, "run_times": {"this_property": ["r²SCAN single point with band energies, 45 runs (38 atoms, 144 k-points, spin-polarised): from 45 s (bands at 32 k-points) to 3.4 min (bands at 320 k-points) on 16 vCPUs (AMD EPYC), summing to 1.8 h.", "BoltzTraP2, band interpolation and Boltzmann transport, 6 runs (38 atoms): from 3 s (21 bands, 32 irreducible k-points) to 59 s (25 bands, 2,827 irreducible k-points) on 4 vCPUs (Intel Xeon), summing to 90 s.", "BoltzTraP2, band interpolation and Boltzmann transport (38 atoms, 25 bands, 8,144 irreducible k-points): 4.0 min on 32 vCPUs (Intel Xeon).", "Together these used 31 vCPU-hours."]}}